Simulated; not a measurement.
{"formula": "VRu", "space_group": "Pm-3m", "property": "pair of antisites", "of": {"defect": "Ru and V on each other's sites", "charge": 0}, "method": {"name": "r²SCAN supercell, relaxed in a fixed cell", "program": "dft", "known_error": "It wasn't checked against measurement; in seven tests a larger cell changed it by up to 0.34 eV, and may change it by more where the two atoms aren't neighbours or leave their sites."}, "notes": ["Those differ slightly, which adds to the error of any difference between the runs, and can by itself fail a check.", "Two nearby atoms of unlike elements, from among Ru and V, were exchanged in a ferromagnetic supercell of 64 atoms that repeats every 10.4 Å, and all atoms were relaxed in the fixed cell.", "The remaining notes are on the crystal's structure and ground state.", "A real form can lie above another if it is made at high pressure or temperature. DFT can also misrank two forms, as r²SCAN puts rutile above anatase, and hcp Co above bcc.", "r²SCAN can give a metal moments that are too large, or that the real one lacks, and can choose the wrong order."], "caution": "Some of these results are doubtful; see the notes after them.", "structure": {"cell": {"a": 2.997}, "sites": [["V", "1a", 0, 0, 0], ["Ru", "1b", 0.5, 0.5, 0.5]], "relaxed_in": "r²SCAN", "starting_structure": "a calculated one from the Materials Project"}, "values": {"energy_to_exchange_two_nearby_atoms_eV": 0.8}, "ground_state": {"method": "r²SCAN", "program": "dft", "energy_above_hull_meV_per_atom": 16, "magnetic_order": "ferromagnetic"}, "notes_on_the_results": {"notes": ["The pair is Ru–V (2.60 Å), whose exchange takes 0.80 eV.", "The mean distance to the atoms that were nearest to each site goes from 2.60 to 2.53 Å with V on Ru's site (1 Ru and 7 V) and from 2.60 to 2.69 Å with Ru on V's site (1 V and 7 Ru, which end at 2.51 to 2.82 Å).", "The exchanged atoms' moments: V −0.6 μB, against +0.9 on its own site. Each is counted in a sphere whose size follows the atom's shortest bond, so part of a change can come from that. It changes the crystal's net moment by −5.03 μB.", "A learned potential (PET-OMat) finds the crystal itself ready to distort, which may be its own error, so DFT started from the undistorted crystal. Other minima weren't looked for, and one may be lower.", "The remaining notes are on the crystal's structure and ground state.", "Another structure of this formula, one from OQMD in space group Pmma, lies 6 meV per atom below the crystal."]}, "run_times": {"this_property": ["The learned potential PET-OMat, relaxations of a supercell with an antisite pair (64 atoms, 1 defect position): 31 s on 16 vCPUs (AMD EPYC).", "r²SCAN relaxation in a fixed cell (64 atoms, 3×3×3 k-mesh, spin-polarised, 6 steps): 28 min on 16 vCPUs (AMD EPYC).", "r²SCAN single point (64 atoms, 3×3×3 k-mesh, spin-polarised): 5.6 min on 16 vCPUs (AMD EPYC).", "r²SCAN single point, 3 runs (64 atoms, spin-polarised): from 64 s (3×3×3 k-mesh) to 8.3 min (6×6×6 k-mesh) on 16 vCPUs (AMD EPYC), summing to 11 min.", "r²SCAN single point, 2 runs (2 atoms, spin-polarised): 5 s (864 k-points) and 9 s (6,912 k-points) on 4 vCPUs (AMD EPYC).", "r²SCAN relaxation in a fixed cell (64 atoms, 3×3×3 k-mesh, spin-polarised, 4 steps): 2.0 min on 16 vCPUs (AMD EPYC).", "Together these used 12 vCPU-hours.", "Its runs, timed or not, include those on the perfect crystal."]}}